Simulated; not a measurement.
{"formula": "ZrTiS4", "space_group": "P2/m", "property": "phonon spectrum", "method": {"name": "harmonic phonons by finite displacements in r²SCAN+rVV10", "program": "The DFT code for the forces and phonopy 4.13 for the interpolation, with our own scripts for the force constants and sums", "known_error": "In our tests of r²SCAN on insulators without moments, the highest optical frequency at Γ, without any longitudinal shift, was typically 1.3% from the measured one (91 crystals) and the entropy at 298 K 1.2% (62), with nine in ten within about 6 and 4%, but one soft polar mode was 30% too low."}, "notes": ["The force constants are from frozen waves at 8 distinct wavevectors, on a superlattice that is at least 7 Å across.", "The LO–TO splitting is from Born charges and ε∞ found by perturbation theory with r²SCAN.", "The optical frequencies at Γ are without the shift of the longitudinal modes.", "The sums over the modes are given whether or not the crystal survives to each temperature, and leave out anharmonicity and thermal expansion.", "An instability between the calculated wavevectors could be missed, as could a weak one to a uniform strain.", "The Debye temperature is that of a Debye spectrum with the same mean frequency, and can lie far from the usual one, which rests on the sound waves.", "The dispersion's lines are in the reciprocal axes of the conventional cell, and run from Γ up to the wave that doubles the primitive cell. A point with * is interpolated, which is least sure for the lowest branches, and can make a real mode imaginary. At ζ = 0 the longitudinal modes have their shift for that direction. On a superlattice under 10 Å across, a low mode with * can be off by half or more, as one was in our test of HfVGe.", "Wavevectors q are in the reciprocal axes of the conventional cell."], "caution": "Some of these results are doubtful; see the notes after them.", "values": {"has_imaginary_modes": false, "highest_frequency_cm-1": 375, "optical_frequencies_at_gamma_cm-1": [47, 80, 133, 137, 208, 211, 226, 246, 261, 277, 284, 320, 342, 350, 352], "highest_longitudinal_frequency_at_gamma_cm-1": 371, "frequencies_at_zone_boundary_cm-1": {"q = (0, 0, 1/2)": [31, 33, 59, 62, 78, 136, 142, 203, 209, 227, 244, 261, 279, 283, 315, 341, 342, 375], "q = (1/2, 1/2, 1/2)": [33, 65, 92, 110, 169, 186, 200, 208, 224, 245, 266, 279, 285, 291, 320, 341, 344, 344], "q = (1/2, 1/2, 0)": [37, 67, 93, 109, 174, 194, 207, 210, 222, 243, 266, 277, 283, 290, 317, 341, 350, 354], "q = (1/2, 0, 0)": [48, 67, 75, 83, 132, 147, 163, 204, 226, 250, 260, 267, 299, 312, 323, 328, 358, 365], "q = (1/2, 0, 1/2)": [57, 71, 84, 84, 137, 141, 160, 206, 225, 251, 260, 271, 304, 309, 321, 333, 342, 349], "q = (0, 1/2, 1/2)": [62, 66, 136, 171, 191, 206, 222, 224, 231, 256, 266, 268, 310, 313, 315, 324, 325, 335], "q = (0, 1/2, 0)": [64, 65, 132, 168, 195, 211, 225, 227, 231, 253, 267, 267, 307, 309, 309, 328, 329, 343]}, "dispersion_cm-1": {"(ζ, 0, 0)": {"ζ = 0": [0, 0, 0, 47, 81, 133, 198, 211, 226, 246, 261, 273, 284, 320, 342, 345, 350, 355], "ζ = 1/8*": [16, 26, 45, 53, 82, 133, 197, 210, 226, 247, 261, 270, 286, 318, 337, 348, 348, 358], "ζ = 1/4*": [31, 47, 67, 82, 87, 133, 191, 207, 226, 249, 261, 267, 290, 315, 332, 341, 353, 362], "ζ = 3/8*": [43, 62, 78, 79, 123, 132, 179, 205, 226, 250, 260, 266, 295, 313, 327, 331, 356, 364], "ζ = 1/2": [48, 67, 75, 83, 132, 147, 163, 204, 226, 250, 260, 267, 299, 312, 323, 328, 358, 365]}, "(0, ζ, 0)": {"ζ = 0": [0, 0, 0, 80, 103, 137, 193, 208, 226, 246, 261, 277, 284, 320, 342, 345, 350, 352], "ζ = 1/8*": [39, 45, 79, 94, 127, 148, 206, 208, 232, 246, 264, 273, 287, 315, 336, 340, 345, 350], "ζ = 1/4*": [61, 66, 95, 156, 173, 176, 204, 226, 240, 254, 259, 269, 297, 307, 321, 325, 331, 354], "ζ = 3/8*": [62, 69, 121, 178, 184, 208, 215, 227, 234, 253, 266, 269, 303, 309, 317, 319, 322, 351], "ζ = 1/2": [64, 65, 132, 168, 195, 211, 225, 227, 231, 253, 267, 267, 307, 309, 309, 328, 329, 343]}, "(0, 0, ζ)": {"ζ = 0": [0, 0, 0, 47, 80, 133, 137, 209, 211, 226, 246, 261, 278, 284, 320, 342, 351, 371], "ζ = 1/8*": [13, 13, 24, 49, 80, 134, 138, 208, 210, 226, 246, 261, 278, 284, 319, 342, 350, 372], "ζ = 1/4*": [22, 23, 44, 53, 79, 135, 139, 206, 210, 227, 245, 261, 278, 284, 318, 341, 348, 373], "ζ = 3/8*": [29, 30, 57, 57, 78, 135, 141, 203, 209, 227, 245, 261, 279, 284, 316, 340, 345, 375], "ζ = 1/2": [31, 33, 59, 62, 78, 136, 142, 203, 209, 227, 244, 261, 279, 283, 315, 341, 342, 375]}}, "density_of_states": {"bin_width_cm-1": 20, "percent_of_modes": [0, 1, 3, 8, 5, 3, 3, 3, 4, 7, 8, 7, 7, 10, 6, 10, 10, 7, 1]}, "mean_frequency_cm-1": 224, "mean_frequency_by_element_cm-1": {"Zr": 152, "Ti": 185, "S": 251}, "debye_temperature_of_the_mean_frequency_K": 429, "widest_gap_cm-1": 0, "zero_point_energy_meV_per_atom": 41.6, "vibrational_free_energy_meV_per_atom": {"50 K": 41, "100 K": 38, "200 K": 24, "298 K": 0, "600 K": -114, "1000 K": -325}, "vibrational_entropy_J_per_K_mol_atoms": {"50 K": 2.5, "100 K": 8.0, "200 K": 19.1, "298 K": 27.6, "600 K": 44.0, "1000 K": 56.6}, "isochoric_heat_capacity_J_per_K_mol_atoms": {"50 K": 4.6, "100 K": 11.9, "200 K": 19.8, "298 K": 22.4, "600 K": 24.3, "1000 K": 24.7}, "isochoric_specific_heat_at_298_K_J_per_g_K": 0.502, "mean_on_site_force_constant_N_per_m": {"Zr": 178, "Ti": 129, "S": 129}, "rms_displacement_along_one_axis_at_298_K_Å": {"Zr": 0.104, "Ti": 0.124, "S": 0.089}, "rms_displacement_along_one_axis_at_0_K_Å": {"Zr": 0.043, "Ti": 0.054, "S": 0.05}, "rms_displacement_by_axis_at_298_K_Å": {"Zr": {"a": 0.096, "b": 0.075, "c": 0.132}, "Ti": {"a": 0.098, "b": 0.121, "c": 0.147}, "S": {"a": 0.09, "b": 0.083, "c": 0.093}}}, "structure": {"cell": {"a": 6.149, "b": 3.549, "c": 5.79, "beta": 90.11}, "sites": [["Zr", "1a", 0, 0, 0], ["Ti", "1e", 0.5, 0.5, 0], ["S", "2m", 0.3467, 0, 0.2418], ["S", "2n", 0.1799, 0.5, 0.7504]], "relaxed_in": "r²SCAN+rVV10", "starting_structure": "a calculated one from the Alexandria database"}, "ground_state": {"method": "r²SCAN+rVV10", "program": "dft", "energy_above_hull_meV_per_atom": 23, "magnetic_order": "none"}, "notes_on_the_results": {"notes": ["The zone's boundary is listed only where a wave doubles the cell. The softest mode there has 39% of its kinetic energy on Ti, 33% on S and 28% on Zr, and moves the atoms mostly along b. Ti moves furthest.", "The spectrum has no gap wider than 6 cm⁻¹.", "The displacements are rough, since they rest on long waves that slide layers, chains or molecules past one another.", "The remaining notes are on the crystal's structure and ground state.", "At its size, the gap in r²SCAN+rVV10 is typically 20 to 40% too narrow, by our tests, and can be under half the real one."]}, "run_times": {"this_property": ["r²SCAN+rVV10 single point (6 atoms, 432 k-points): 17 s on 4 vCPUs (AMD EPYC).", "r²SCAN+rVV10 single point, 58 runs: from 10 s (6 atoms, 432 k-points) to 21 s (12 atoms, 216 k-points) on 16 vCPUs (AMD EPYC), summing to 15 min.", "r²SCAN DFPT permittivity and Born charges with their ground state (6 atoms, 288 k-points, 1,440-point k-mesh for the density and further k-points of its own for the field's response): 49 s on 16 vCPUs (AMD EPYC).", "phonopy, phonon spectrum and thermal properties from given force constants (6 atoms): 3 s on 4 vCPUs (AMD EPYC).", "phonopy, phonon density of states from given force constants (6 atoms): 2 s on 4 vCPUs (AMD EPYC).", "phonopy, phonon dispersion from given force constants (6 atoms): 2 s on 4 vCPUs (AMD EPYC).", "Together these used 4.2 vCPU-hours."]}}